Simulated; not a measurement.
{"formula": "Au9InBi2", "space_group": "P-1", "property": "band gap", "method": {"name": "HSE06, without phonons or spin–orbit coupling, but for the values that name the coupling", "program": "dft", "known_error": "In our tests HSE06 closed several narrow gaps, of up to 0.3 eV, and an optical one of 0.75 eV. A zero can also be false where the real crystal has a lower symmetry."}, "caution": "The crystal's structure or ground state is in some doubt; see the notes after the results.", "structure": {"cell": {"a": 5.598, "b": 5.346, "c": 8.573, "alpha": 99.76, "beta": 92.26, "gamma": 100.07}, "sites": [["Au", "1a", 0, 0, 0], ["Au", "2i", 0.2826, 0.9263, 0.2889], ["Au", "2i", 0.1491, 0.4662, 0.8657], ["Au", "2i", 0.3392, 0.4243, 0.171], ["Au", "2i", 0.3594, 0.3049, 0.5708], ["In", "1d", 0.5, 0, 0], ["Bi", "2i", 0.1241, 0.7802, 0.6144]], "relaxed_in": "r²SCAN", "starting_structure": "a calculated one from the Alexandria database"}, "values": {"band_gap_eV": 0.0, "band_gap_with_spin_orbit_eV": 0.0}, "ground_state": {"method": "r²SCAN", "program": "dft", "energy_above_hull_meV_per_atom": 57, "band_gap_eV": 0.0, "band_gap_with_spin_orbit_eV": 0.0, "magnetic_order": "none"}, "notes_on_the_results": {"notes": ["When HSE06 is made self-consistent with spin–orbit coupling, there is still no gap.", "The remaining notes are on the crystal's structure and ground state.", "The crystal's relaxation moved far from the starting structure."]}, "run_times": {"this_property": ["HSE06 single point with band energies (12 atoms, 75 k-points, bands at 13 k-points): 95 s on 16 vCPUs (Intel Xeon).", "r²SCAN+SOC single point with band energies (12 atoms, 120 k-points, with a search for the band edges over many further k-points): 55 s on 16 vCPUs (AMD EPYC).", "HSE06+SOC single point with band energies (12 atoms, 75 k-points, bands at 4 k-points): 15 min on 16 vCPUs (Intel Xeon).", "Together these used 4.7 vCPU-hours."]}}